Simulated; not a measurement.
{"formula": "Ca8Sn2Bi", "space_group": "C2/m", "property": "relaxed structure and formation energy", "method": {"name": "r²SCAN", "program": "dft", "known_error": "On alloys and other crystals with few anions or none in our tests, it missed measured formation enthalpies by 0.05 eV per atom and volumes by 1.5% on average. Its competing phases and elements may have used any of our builds. Put on one zero, their energies agreed within 0.13 meV per atom in nine of ten, but about one magnetic run in fifty ended in another state."}, "notes": ["The values with spin–orbit coupling rest on a further run, with no atom moved and the spins started along c. All the others leave it out.", "The hull is built from a list of measured and predicted phases of these elements, in the same method. Most of those were relaxed by a learned potential and then loosely by DFT, which in a few left the potential's cell as it was.", "Without spin–orbit coupling, which lowers free atoms of Tl, Pb, Bi and Po, the cohesive energy is too high.", "The states at the Fermi level are averaged over about 0.1 eV.", "A label such as Ca1 counts that element's sites, in the structure's order.", "The formation energy is relative to fcc Ca, grey Sn and rhombohedral Bi.", "Our list of phases has no other structure of this formula, so none was compared.", "r²SCAN puts grey tin, the reference for Sn, about 0.1 eV per atom too far below white tin, the metal (against the real difference in Mehl et al., arXiv:2010.07168). So a metal's formation energy can be about 0.1 eV too high for each Sn atom, as our fit to measured intermetallics also finds, with a wide scatter. That changes its energy above the hull only where elemental Sn is a competing phase."], "caution": "Some of these results are doubtful; see the notes after them.", "values": {"formation_energy_eV_per_atom": -0.574, "energy_above_hull_meV_per_atom": 98, "cohesive_energy_eV_per_atom": 2.89, "band_gap_eV": 0.0, "states_at_fermi_level_per_eV_per_atom": 0.33, "unenhanced_sommerfeld_coefficient_mJ_per_K2_per_mol_of_atoms": 0.77, "density_g_per_cm3": 3.32, "volume_Å3_per_atom": 34.83, "magnetic_order": "antiferromagnetic", "kind_of_order_is_decided_in_this_method": true, "net_moment_μB_per_formula_unit": 0.0, "formation_energy_with_spin_orbit_eV_per_atom": -0.568, "band_gap_with_spin_orbit_eV": 0.0, "states_at_fermi_level_with_spin_orbit_per_eV_per_atom": 0.33, "dimensions_of_bonding": 3, "is_polar": false, "nearest_neighbours_Å": {"Ca–Bi": 3.19, "Ca–Sn": 3.2}, "neighbours": {"Ca1": "1 Bi at 3.48 Å, 2 Sn at 3.52 Å and 10 Ca at 3.77 to 4.23 Å", "Ca2": "3 Sn (2 at 3.26 and 1 at 3.42 Å), 1 Bi at 3.43 Å and 7 Ca at 3.59 to 3.97 Å", "Ca3": "3 Sn (1 at 3.27 and 2 at 3.31 Å) and 8 Ca at 3.59 to 3.95 Å", "Ca4": "2 Bi at 3.19 Å, 1 Sn at 3.20 Å and 8 Ca at 3.77 to 4.06 Å", "Sn": "9 Ca at 3.20 to 3.52 Å", "Bi": "8 Ca (4 at 3.19, 2 at 3.43 and 2 at 3.48 Å) [cube]"}, "lowest_mixture_of_other_formulas": [{"formula": "Ca2Sn", "space_group": "Pnma", "share_of_atoms": 0.545, "formation_energy_eV_per_atom": -0.766, "structure_is_from": "the Materials Project"}, {"formula": "Ca2Bi", "space_group": "I4/mmm", "share_of_atoms": 0.273, "formation_energy_eV_per_atom": -0.932, "structure_is_from": "the Materials Project"}, {"formula": "Ca", "share_of_atoms": 0.182}], "energy_above_that_mixture_meV_per_atom": 98}, "structure": {"cell": {"a": 20.944, "b": 5.1, "c": 7.362, "beta": 102.99}, "sites": [["Ca", "4i", 0.0958, 0, 0.452], ["Ca", "4i", 0.1629, 0, 0.989], ["Ca", "4i", 0.2767, 0, 0.6725], ["Ca", "4i", 0.4653, 0, 0.2194], ["Sn", "4i", 0.3172, 0, 0.2687], ["Bi", "2a", 0, 0, 0]], "relaxed_in": "r²SCAN", "before_relaxation": {"source": "a calculated one from the Alexandria database", "space_group": "C2/m", "cell": {"a": 19.592, "b": 5.225, "c": 7.597, "beta": 101.57}, "sites": [["Ca", "4i", 0.0964, 0, 0.4623], ["Ca", "4i", 0.164, 0, 0.9684], ["Ca", "4i", 0.2915, 0, 0.6868], ["Ca", "4i", 0.4715, 0, 0.2315], ["Sn", "4i", 0.308, 0, 0.2724], ["Bi", "2a", 0, 0, 0]]}}, "notes_on_the_results": {"notes": ["DFT reaches this structure both by itself and after a learned potential has taken the relaxation's first steps. No distortion of lower symmetry was looked for, except any that an order of spins or orbitals brings, so the crystal may be unstable against one.", "Only some starts reach its moments, and DFT often gives such a metal moments that the real one lacks, so this one's may not be real."]}, "run_times": {"relaxation_and_ground_state": ["The learned potential PET-MAD, first guess at the structure, which DFT may not use (11 atoms): 13 s on 4 vCPUs (Intel Xeon).", "r²SCAN single point, 4 runs (11 atoms): from 8 s (100 k-points, light settings) to 26 s (24 k-points, spin-polarised) on 4 vCPUs (AMD EPYC), summing to 65 s.", "r²SCAN single point, 29 runs: from 11 s (11 atoms, 100 k-points, spin-polarised, light settings) to 62 s (22 atoms, 144 k-points, spin-polarised) on 16 vCPUs, summing to 11 min.", "r²SCAN relaxation, 13 runs: from 9 s (11 atoms, 135 k-points, 2 steps) to 2.0 min (22 atoms, 60 k-points, spin-polarised, 11 steps) on 16 vCPUs (AMD EPYC), summing to 8.0 min.", "r²SCAN single point with band energies (22 atoms, 144 k-points, bands at 114 k-points, spin-polarised): 2.0 min on 16 vCPUs (AMD EPYC).", "r²SCAN single point with density of states (22 atoms, 36 k-points, 288-point k-mesh for the density of states, spin-polarised): 60 s on 16 vCPUs (AMD EPYC).", "r²SCAN+SOC single point with density of states (22 atoms, 36 k-points, 288-point k-mesh for the density of states): 3.8 min on 16 vCPUs (AMD EPYC).", "Together these used 6.8 vCPU-hours."]}}